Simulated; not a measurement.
{"formula": "CsNaPtP2", "space_group": "Cmcm", "property": "relaxed structure and formation energy", "method": {"name": "r²SCAN+rVV10", "program": "our DFT code"}, "notes": ["A learned potential took the relaxation's first steps, and DFT finished it. No distortion of lower symmetry was looked for, except any that an order of spins or orbitals brings, so the crystal may be unstable against one.", "The values with spin–orbit coupling rest on a further run, with no atom moved. All the others leave it out. In our tests on six compounds, our DFT code and VASP differed by 0.01 eV per atom on average in the coupling's effect on the formation energy.", "The hull is built from a list of measured and predicted phases of these elements, in the same method. Most of those were relaxed by a learned potential and then loosely by DFT, which in a few left the potential's cell as it was.", "In our tests the cohesive energies of 22 transition metals missed by 0.4 eV per atom on average, and a compound carries its elements' errors in proportion.", "The formation energy is relative to bcc Cs, bcc Na, fcc Pt and black P (measured enthalpies usually start from red P or else from white P, which lies higher).", "Our list of phases has no other structure of this formula, so none was compared."], "caution": "Some of these results are doubtful; see the notes after them.", "structure": {"cell": {"a": 6.648, "b": 12.398, "c": 6.04}, "sites": [["Cs", "4c", 0, 0.4021, 0.25], ["Na", "4c", 0, 0.7911, 0.25], ["Pt", "4a", 0, 0, 0], ["P", "8g", 0.164, 0.1222, 0.25]], "relaxed_in": "r²SCAN+rVV10", "before_relaxation": {"source": "a calculated one, made by putting other elements into a structure from the Materials Project or the Crystallography Open Database and relaxing it with the learned potential PET-OMat", "space_group": "Cmcm", "cell": {"a": 6.736, "b": 12.488, "c": 6.235}, "sites": [["Cs", "4c", 0, 0.4009, 0.25], ["Na", "4c", 0, 0.7903, 0.25], ["Pt", "4a", 0, 0, 0], ["P", "8g", 0.1618, 0.12, 0.25]]}}, "values": {"formation_energy_eV_per_atom": -0.638, "energy_above_hull_meV_per_atom": 50, "cohesive_energy_eV_per_atom": 3.66, "band_gap_eV": 0.56, "gap_is_direct": false, "least_direct_gap_eV": 0.74, "density_g_per_cm3": 5.51, "volume_Å3_per_atom": 24.89, "magnetic_order": "none", "formation_energy_with_spin_orbit_eV_per_atom": -0.624, "band_gap_with_spin_orbit_eV": 0.53, "least_direct_gap_with_spin_orbit_eV": 0.7, "dimensions_of_bonding": 3, "is_polar": false, "nearest_neighbours_Å": {"P–P": 2.18, "Pt–P": 2.4, "Na–Pt": 3.0, "Cs–P": 3.53}, "neighbours": {"Cs": "8 P (2 at 3.53, 2 at 3.64 and 4 at 3.77 Å), 4 Na (2 at 3.60 and 2 at 3.85 Å) and 4 Pt at 3.85 Å [distorted CsP₈ cube]", "Na": "2 Pt at 3.00 Å, 6 P (2 at 3.06 and 4 at 3.39 Å) and 4 Cs (2 at 3.60 and 2 at 3.85 Å)", "Pt": "4 P at 2.40 Å, 2 Na at 3.00 Å and 2 Pt at 3.02 Å", "P": "1 P at 2.18 Å, 2 Pt at 2.40 Å, 3 Na (1 at 3.06 and 2 at 3.39 Å) and 4 Cs (1 at 3.53, 1 at 3.64 and 2 at 3.77 Å)"}, "shortest_distances_of_other_pairs_Å": {"Cs–Cs": 3.88}, "lowest_mixture_of_other_formulas": [{"formula": "Cs2PtP2", "space_group": "Cmcm", "share_of_atoms": 0.5, "formation_energy_eV_per_atom": -0.683, "structure_is_by_analogy": true}, {"formula": "Na2PtP2", "space_group": "P2_1/c", "share_of_atoms": 0.5, "formation_energy_eV_per_atom": -0.693, "structure_is_from": "our own calculations"}], "energy_above_that_mixture_meV_per_atom": 50}, "notes_on_the_results": {"notes": ["With a gap as narrow as this crystal's, r²SCAN+rVV10 can put the wrong valley lowest, as it does in Ge.", "Through its 6 P, Na shares edges with 6 Na and 4 Pt, and corners with 4 Pt. Through its 4 P, Pt shares edges with 4 Na and 2 Pt, and corners with 4 Na. That count leaves out Cs.", "No moments survive from a start with parallel spins.", "The band gap is indirect, from the zone-boundary point k = (0, 1, 0) to Γ. The least direct gap lies at Γ. Here k is in the reciprocal axes of the conventional cell.", "At its size, the gap in r²SCAN+rVV10 is typically 20 to 40% too narrow, by our tests, and can be under half the real one."], "on_the_method": {"known_error": "On compounds with a large volume per atom in our tests, it missed measured formation enthalpies by 0.06 eV per atom and volumes by 1.7% on average. Its competing phases and elements may have used any of our builds. Put on one zero, their energies agreed within 0.13 meV per atom in nine of ten, but about one magnetic run in fifty ended in another state."}}, "run_times": {"relaxation_and_ground_state": ["Our DFT code, r²SCAN+rVV10 single point, 4 runs (10 atoms): from 7 s (48 k-points) to 14 s (144 k-points) on 4 vCPUs (Intel Xeon), summing to 45 s.", "Our DFT code, r²SCAN+rVV10 relaxation (10 atoms, 96 k-points, 6 steps): 8 s on 16 vCPUs (Intel Xeon).", "Our DFT code, r²SCAN+rVV10 single point with band energies (10 atoms, 96 k-points, bands at 114 k-points): 6 s on 16 vCPUs (Intel Xeon).", "Our DFT code, r²SCAN+rVV10 single point with band energies (10 atoms, 96 k-points, bands at 8 k-points): 11 s on 4 vCPUs (Intel Xeon).", "Our DFT code, r²SCAN+rVV10+SOC single point with band energies (10 atoms, 48 k-points, bands at 11 k-points): 10 s on 16 vCPUs (Intel Xeon).", "Together these used 10 vCPU-minutes."]}}